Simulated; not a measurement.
{"formula": "PbC12N4H10Br2", "space_group": "P-1", "property": "point defect", "of": {"defect": "C vacancy", "site": ["C", "2i", 0.0929, 0.3061, 0.876]}, "method": {"name": "HSE06 supercell at one k-point, with the atoms held where r²SCAN+rVV10 left them after a search in PBEsol, and corrected for its size", "program": "VASP 6.6.1, with our DFT code for the band gap and the permittivities, and pydefect 0.10.1 for the correction"}, "notes": ["Only the nearest neighbours are listed, so longer bonds may be left out.", "In such a compound of Pb, HSE06's gap may be too wide as well as too narrow, and the levels' depths err with it."], "caution": "Some of these results are doubtful; see the notes after them.", "structure": {"cell": {"a": 4.106, "b": 9.303, "c": 10.614, "alpha": 108.6, "beta": 94.8, "gamma": 91.84}, "sites": [["Pb", "1a", 0, 0, 0], ["C", "2i", 0.0389, 0.4074, 0.8062], ["C", "2i", 0.0929, 0.3061, 0.876], ["C", "2i", 0.1729, 0.6383, 0.3114], ["C", "2i", 0.2418, 0.5304, 0.3823], ["C", "2i", 0.2452, 0.8805, 0.2795], ["C", "2i", 0.3155, 0.7867, 0.3551], ["N", "2i", 0.0463, 0.8351, 0.1653], ["N", "2i", 0.4851, 0.5581, 0.4728], ["H", "2i", 0.088, 0.425, 0.3542], ["H", "2i", 0.1579, 0.5209, 0.8421], ["H", "2i", 0.2541, 0.3376, 0.9684], ["H", "2i", 0.3534, 0.9959, 0.3086], ["H", "2i", 0.4804, 0.8258, 0.446], ["Br", "2i", 0.4489, 0.7902, 0.8299]], "relaxed_in": "r²SCAN+rVV10", "starting_structure": "a measured one from the Crystallography Open Database"}, "values": {"host_band_gap_eV": 2.5, "stable_charges": [0], "transition_levels": []}, "ground_state": {"method": "r²SCAN+rVV10", "program": "our DFT code", "energy_above_hull_meV_per_atom": 253, "magnetic_order": "none"}, "notes_on_the_results": {"notes": ["From another starting structure this defect rearranged the whole cell, so a lower form exists, its energies are upper limits, and its levels may be wrong.", "Charges from +2 to −2 were calculated, in a supercell of 87 atoms whose images lie 10.3 Å apart. There, at one mean-value k-point, away from Γ, VASP relaxed 17 defect structures with PBEsol, and then, with r²SCAN+rVV10, the best at each charge that the defect held. A relaxation stops, often at its first step in the second functional, once it is predicted to gain under 4 meV more in the first or 8 meV in the second, and that gain is counted. One that runs out of steps may have up to 50 meV left. The size correction (after Kumagai and Oba) uses a static permittivity of 4.2 to 9.0 by axis. Of three sites it is on the one that is lowest at a charge of 0, by 0.03 and 2.08 eV in PBEsol. Its other charges were started only there, and on another site its levels may differ. Of the six sites that C has, only three were calculated.", "VASP then ran HSE06 on one of the defect's structures and on the perfect cell, with the atoms held. Those are the states that were stable in r²SCAN or might become so, and the hybrid hasn't tested any other charge. The valence-band top is the perfect cell's highest level, moved by r²SCAN's step from its k-point to the true top, and the gap of 2.5 eV is HSE06's by our DFT code. These values leave out spin–orbit coupling, which narrows the ground state's gap by 0.03 eV.", "The defect is neutral at every Fermi level, with no level found in the gap. No positive state was found to be stable in the gap. No negative state was found to be stable in the gap.", "Counting from the valence-band top, the study from r²SCAN+rVV10's energies, in the same gap, has no level in the gap.", "At a charge of 0, one N atom nearby moves 1.0 Å towards the site, and then has 1 H at 1.02 Å.", "The remaining notes are on the crystal's structure and ground state.", "Spin–orbit coupling narrows the gap in r²SCAN+rVV10 little, if at all. In our tests on such compounds of Pb, Bi or Po, that gap was typically 20 to 30% narrower than HSE06's, which may itself be too wide."], "on_the_method": {"known_error": "This sort of defect wasn't checked systematically, but donors' levels deeper than 0.1 eV were 0.3 eV from measured ones on average, and anion vacancies' 0.5 eV."}}, "run_times": {"this_property": ["Our DFT code, r²SCAN single point, 2 runs (29 atoms): 8 s (30 k-points) and 11 s (120 k-points) on 16 vCPUs (AMD EPYC).", "Our DFT code, r²SCAN single point with band energies, 3 runs (29 atoms, 30 k-points): from 6 s (bands at 23 k-points) to 15 s (bands at 15 k-points) on 16 vCPUs, summing to 33 s.", "Our DFT code, HSE06 single point with band energies (29 atoms, 30 k-points, bands at 3 k-points): 6.4 min on 16 vCPUs (Intel Xeon).", "Our DFT code, r²SCAN single point with band energies (29 atoms, 63 k-points, bands at 4 k-points): 8 s on 16 vCPUs (AMD EPYC).", "Our DFT code, r²SCAN DFPT Γ-point phonons, permittivity and Born charges with their ground state (29 atoms, 48 k-points, further k-points of its own for the field's response): 1.9 min on 16 vCPUs (Intel Xeon).", "pydefect, finite-size charge corrections, 16 runs: 2 to 3 s each on 4 vCPUs (AMD EPYC), summing to 38 s.", "Its runs, timed or not, include those on the perfect crystal, and the semilocal search for the defect's structures."]}}